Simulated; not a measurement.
{"formula": "Pa2OsSi2", "space_group": "Immm", "property": "optical response and colour of a metal", "method": {"name": "r²SCAN", "program": "dft", "known_error": "In our tests on 21 metals, its reflectance near 633 nm missed the measured one by 4 percentage points in the median, but by 19 to 28 in copper, TiN and AuAl₂, and in an earlier test by 38 in VN."}, "notes": ["The spectrum is that of independent particles, without local fields or spin–orbit coupling. The free electrons' damping isn't calculated, but taken as 0.1 eV. The transitions between bands are smeared by 0.1 eV, and their lifetimes, which would smooth peaks and dips, are left out.", "A reflectance is a flat surface's at normal incidence, and the colour is that of its mirror reflection in daylight. They and ε are means over polarisations. The film is free-standing and has that mean ε, and the sunlight is AM1.5G. The sphere is far smaller than the wavelength, and a value for a range is a mean over photon energy.", "Correlation, which makes the electrons of a narrow f band heavier, is left out, so the real plasma energies are probably lower. r²SCAN misplaces the f levels of Pa, so the transitions from or to them are unreliable.", "The lowest plasmon is taken as the first energy at which ε₁ rises through zero with an ε₂ under 2, or under 5 if that zero is sharp. The strongest peak of energy loss can lie far higher. Over 8 eV ε₁ often grazes zero, so the plasmon can be many eV wide, and another zero could have counted. Its energy hasn't been tested against measurement.", "The remaining notes are on the crystal's structure and ground state.", "Few compounds of Pa have been made, so a missing competing phase is likelier than usual.", "DFT can miss strong correlation in the 5f bands of protactinium, so the real states at the Fermi level may be quite different."], "values": {"unscreened_plasma_energy_of_free_electrons_eV": 3.91, "least_unscreened_plasma_energy_over_polarisations_eV": 2.97, "polarisation_of_plasmon_and_onset": "along a", "lowest_plasmon_eV": 17.63, "interband_onset_eV": null, "reflectance_percent": {"450 nm": 51, "550 nm": 56, "633 nm": 59, "650 nm": 60}, "permittivity_at_633_nm": {"ε1": -4.0, "ε2": 23}, "interband_ε2": {"0.5 eV": 75, "0.75 eV": 57, "1 eV": 46, "1.25 eV": 41, "1.5 eV": 31, "2 eV": 22, "3 eV": 15, "5 eV": 10}, "plasmonic_quality_−ε1/ε2_at_633_nm": 0.17, "colour_CIELAB": {"L*": 80, "a*": 1, "b*": 5, "C*": 5}, "sunlight_absorbed_by_an_opaque_piece_percent": 38, "daylight_through_a_10_nm_film_percent": 21, "width_of_hyperbolic_range_eV": 0.0, "absorption_of_a_small_sphere_in_water_um2_per_um3": {"400 to 700 nm": 14, "700 to 1350 nm": 4.1}, "mean_interband_ε2_from_800_to_2500_nm": 48}, "structure": {"cell": {"a": 3.733, "b": 5.717, "c": 8.816}, "sites": [["Pa", "4i", 0, 0, 0.2742], ["Os", "2b", 0, 0.5, 0.5], ["Si", "4g", 0, 0.2883, 0]], "relaxed_in": "r²SCAN", "starting_structure": "a calculated one from the Open Quantum Materials Database"}, "ground_state": {"method": "r²SCAN", "program": "dft", "energy_above_hull_meV_per_atom": 0, "magnetic_order": "none"}, "notes_on_the_results": {"notes": ["The free electrons' plasma energy is 3.91 eV (5.0 along a, 3.0 along b and 3.5 along c). The plasmon is given for light polarised along a, where the crystal conducts best. With the transitions between bands, the lowest plasmon lies at 17.63 eV, where that polarisation's ε₁ rises through zero and ε₂, with the free electrons' part, is 0.54.", "For light polarised along a, the ε₂ of the transitions between bands is already over 1 at 0.3 eV, the lowest energy that is looked at, so no onset is given. A clear window, in which it stays under 1 just above the plasmon, is looked for only where the plasmon lies under 5 eV.", "At 633 nm, depending on the polarisation, it reflects 62% along a, 59% along b and 56% along c, a contrast of 6 points.", "The absorption of a small sphere of it in water has no strong, clear peak between 0.5 and 5 eV, but rises to 47 μm² per μm³ by 5 eV. The sphere's plasmon needs ε₁ near −3.5 and a small ε₂.", "From 2.42 eV to 6.27 eV, ε₁ is negative for one polarisation and positive for another, and that is the widest of several such stretches. But to count as hyperbolic it has to be larger in size than ε₂ in both, and no such range is 0.05 eV wide. Within that stretch it comes nearest at 4.21 eV, where ε is −3.3 + 12i along a, 0.95 + 13i along b and 3.7 + 13i along c."]}, "run_times": {"this_property": ["r²SCAN single point with independent-particle optics (5 atoms, 648 k-points, 324-point k-mesh for the optics, 83 bands, k·p interpolation between the k-points): 74 s on 4 vCPUs (Intel Xeon)."]}}